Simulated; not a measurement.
{"formula": "Tl2CuNiCl6", "space_group": "I4/mmm", "property": "Bader charges", "method": {"name": "r²SCAN+U (U = 3 eV on Cu and 2.4 eV on Ni), with Bader's analysis of the density", "program": "our DFT code", "known_error": "In our tests on over 100 crystals, our DFT code's and VASP's mean charges of an element differed by 0.01 e in the median, and by about 0.3 e at most, in perchlorates, where our DFT code's match a calculation with all the electrons."}, "notes": ["A Bader charge is not an oxidation state: in a salt it's usually smaller, and in an alloy it also counts how the atoms share the space.", "Our own script averages the atoms' charges, and gives any maximum of the density on a bond between two like atoms of a non-metal or metalloid to those atoms.", "The values leave out spin–orbit coupling.", "The remaining notes are on the crystal's structure and ground state.", "In our tests on five chlorides and bromides, the gap in r²SCAN with a U was up to 1.5 eV too narrow.", "r²SCAN+U can choose the wrong magnetic order, or give one to a crystal that really has none.", "Where Cu is beyond divalent, the gap and the moments can be false: r²SCAN with a U gave both to LaCuO₃, whose films are paramagnetic metals (Wang et al., arXiv:2504.07369, 2025)."], "structure": {"cell": {"a": 6.749, "c": 10.252}, "sites": [["Tl", "4d", 0, 0.5, 0.25], ["Cu", "2a", 0, 0, 0], ["Ni", "2b", 0, 0, 0.5], ["Cl", "4e", 0, 0, 0.2751], ["Cl", "8h", 0.2414, 0.2414, 0]], "relaxed_in": "r²SCAN+U (U = 3 eV on Cu and 2.4 eV on Ni)", "starting_structure": "a calculated one from the Alexandria database"}, "values": {"mean_charges_e": {"Tl": 0.8, "Cu": 1.01, "Ni": 1.19, "Cl": -0.63}, "mean_basin_volumes_Å3": {"Tl": 29.4, "Cu": 10.9, "Ni": 10.2, "Cl": 25.6}}, "ground_state": {"method": "r²SCAN+U", "program": "our DFT code", "energy_above_hull_meV_per_atom": 39, "magnetic_order": "ferrimagnetic"}, "run_times": {"this_property": ["Our DFT code, r²SCAN+U single point with Bader charges (10 atoms, 200 k-points, spin-polarised): 47 s on 4 vCPUs (Intel Xeon)."]}}